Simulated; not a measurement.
{"formula": "MnIrSb", "space_group": "F-43m", "property": "surface energy and work function", "of": {"face": "(1 0 0)", "terminations": ["half a plane of Ir, with MnSb at 1.53 Å beneath it as cut", "half a plane of Ir, with MnSb at 1.53 Å beneath it as cut"]}, "method": {"name": "r²SCAN on a slab", "program": "dft", "known_error": "In our r²SCAN tests on four faces of Fe and Ni, work functions were 0.25 to 1.0 eV too low, and Fe's mean surface energy matched measurement; other magnets' are untested."}, "notes": ["The slab was started in the crystal's magnetic order, and no other was tried at the face.", "The surface stress is rough: in our test on one face of a metal, it went from 0.8 to 1.9 N/m with the mesh and the thickness.", "The moments are sizes, for each element's outermost atoms, however deep those lie. Each is within a sphere whose radius is about 0.4 of its atom's shortest bond, so a change in that bond at the face changes the value by that alone.", "The cut leaves half of one plane on each side, and a face that ends in a whole plane can have very different values.", "The cut breaks 10.7 Ir–Sb (2.65 Å), 10.7 Mn–Ir (2.65 Å) and 10.7 Mn–Sb (3.06 Å) bonds per nm², for the two new faces together.", "The slab's two sides end in the same planes, but their atoms may lie differently, so its energy and stress are their means, and any pair of numbers has one for each.", "The slab is bare and stoichiometric. A learned potential (PET-OMat) chose its cut and starting positions, from which r²SCAN relaxed it, with its middle held. A reconstruction may have been missed, and no other thickness was tried.", "The values leave out spin–orbit coupling.", "The remaining notes are on the crystal's structure and ground state.", "r²SCAN can give a metal moments that are too large, or that the real one lacks, and can choose the wrong order.", "r²SCAN's large moments on Mn made several metals' volumes over 5% too large in our tests."], "caution": "The crystal's structure or ground state is in some doubt; see the notes after the results.", "structure": {"cell": {"a": 6.114}, "sites": [["Mn", "4a", 0, 0, 0], ["Ir", "4c", 0.25, 0.25, 0.25], ["Sb", "4b", 0.5, 0.5, 0.5]], "relaxed_in": "r²SCAN", "starting_structure": "a calculated one from the Materials Project", "slab": {"atoms": 24, "thickness_A": 12.2, "surface_cell": {"a": 4.32, "b": 8.65, "gamma": 90.0}}}, "values": {"mean_surface_energy_J_per_m2": 1.6, "work_function_eV": [4.48, 4.4], "mean_tensile_surface_stress_averaged_over_directions_N_per_m": 1.1, "outer_atoms_move_out_from_slab_middle_A": [{"Ir": -0.22}, {"Ir": -0.29}], "moment_within_spheres_of_topmost_atoms_μB": [{"Mn": 4.05}, {"Mn": {"least": 3.79, "greatest": 4.1}}], "their_moment_within_spheres_in_the_crystal_μB": [{"Mn": 3.8}, {"Mn": 3.8}]}, "ground_state": {"method": "r²SCAN", "program": "dft", "energy_above_hull_meV_per_atom": 38, "magnetic_order": "ferromagnetic", "kind_of_order_is_decided_in_this_method": false}, "notes_on_the_results": {"notes": ["Another cut of this face gives 1.62 J/m², as the mean of its two sides.", "Another cut of this face gives 1.57 J/m².", "The remaining notes are on the crystal's structure and ground state.", "The magnetic order is undecided, since the lowest states are too close to rank with confidence.", "A non-collinear magnetic order, of which none was calculated, is likely to be lower."]}, "run_times": {"this_property": ["The learned potential PET-OMat, first guess at the structure, which DFT may not use (3 atoms): 8 s on 4 vCPUs (AMD EPYC).", "The learned potential PET-OMat, screening and relaxations of candidate slabs, 3 runs (at most 96 atoms): from 26 s (1 face) to 87 s (7 faces) on 16 vCPUs (AMD EPYC), summing to 2.5 min.", "r²SCAN relaxation in a fixed cell, 5 runs (spin-polarised, cell with vacuum): from 19 s (12 atoms, 81 k-points, 5 steps) to 1.9 min (24 atoms, 45 k-points, 6 steps) on 16 vCPUs (AMD EPYC), summing to 4.3 min.", "r²SCAN single point, 7 runs (spin-polarised): from 20 s (12 atoms, 169 k-points, cell with vacuum) to 1.9 min (6 atoms, 2,002 k-points) on 16 vCPUs (AMD EPYC), summing to 6.4 min.", "r²SCAN single point, 3 runs (3 atoms, spin-polarised): from 99 s (3,211 k-points) to 3.1 min (3,510 k-points) on 4 vCPUs (AMD EPYC), summing to 6.6 min.", "Together these used 4.0 vCPU-hours.", "These runs were for 5 cuts of its faces together."]}}